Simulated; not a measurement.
{"series": "The resistance that guests add to the (113) twin boundary of TiSi2 (C54)", "what_changes": "the guest", "about": "These values are gathered from the members' own records, and the series may have further members that aren't given here. A pair of members is compared in the methods that have both. The methods disagree on it if two put it in opposite orders, each by more than any stated margin, and it's otherwise too close to tell if one is within that margin. Signs are counted likewise. A percentage is null where the mean size is within the margin. Agreement between methods doesn't show that they're right.", "quantities": [{"quantity": "the added specific resistance at 1.4 guests per nm², in fΩ m²", "methods_and_checks": [{"for": ["Ag in place of Ti", "Al in place of Si", "Al in place of Ti", "B as an interstitial", "B in place of Si", "C as an interstitial", "C in place of Si", "Cl in place of Si", "Cl in place of Ti", "Co in place of Si", "Co in place of Ti", "F as an interstitial", "H as an interstitial", "Mg in place of Si", "Mg in place of Ti", "Mn in place of Si", "Mo in place of Si", "Mo in place of Ti", "N as an interstitial", "Ni in place of Si", "Ni in place of Ti", "O as an interstitial", "P in place of Si", "P in place of Ti", "Ru in place of Si", "Ru in place of Ti", "S in place of Si", "S in place of Ti", "Si in place of Ti", "Sn in place of Si", "Sn in place of Ti", "Ta in place of Si", "Ta in place of Ti", "Ti in place of Si", "W in place of Si", "W in place of Ti", "Zn in place of Ti"], "about": "Landauer transmission from plane-wave DFT, in r²SCAN, PBEsol and LAK (the meta-GGA of Lebeda, Aschebrock and Kümmel), across one flat, ordered boundary that r²SCAN relaxed from potentials' proposals. The resistance leaves out the perfect crystals' ballistic one. We found no usable measurement of what a known amount of an impurity adds to a boundary's resistance. On elemental metals' clean boundaries this method missed its lab check, as in earlier studies, since real polycrystals resisted up to several times as much. The guests are an ordered array, relaxed from the lowest site that a dilute search found."}, {"for": ["Mn in place of Ti"], "about": "The resistance leaves out the perfect crystals' ballistic one. We found no usable measurement of what a known amount of an impurity adds to a boundary's resistance. On elemental metals' clean boundaries this method missed its lab check, as in earlier studies, since real polycrystals resisted up to several times as much. The guests are an ordered array, relaxed from the lowest site that a dilute search found."}], "members": [{"member": "Ag in place of Ti", "note": "The clean boundary has 1.67 fΩ m² in r²SCAN. In r²SCAN and PBEsol and LAK this cell or the clean one lacks the second, refined self-consistent run, so their difference is less sure.", "r²SCAN": 0.34, "PBEsol": 0.35, "LAK": 0.32}, {"member": "Al in place of Si", "note": "The clean boundary has 1.67 fΩ m² in r²SCAN. In r²SCAN and PBEsol and LAK this cell or the clean one lacks the second, refined self-consistent run, so their difference is less sure.", "r²SCAN": 0.05, "PBEsol": 0.05, "LAK": 0.04}, {"member": "Al in place of Ti", "note": "The clean boundary has 1.67 fΩ m² in r²SCAN. In r²SCAN and PBEsol and LAK this cell or the clean one lacks the second, refined self-consistent run, so their difference is less sure.", "r²SCAN": 0.24, "PBEsol": 0.25, "LAK": 0.23}, {"member": "B as an interstitial", "note": "The clean boundary has 1.67 fΩ m² in r²SCAN. In r²SCAN and PBEsol and LAK this cell or the clean one lacks the second, refined self-consistent run, so their difference is less sure.", "r²SCAN": 0.07, "PBEsol": 0.08, "LAK": 0.07}, {"member": "B in place of Si", "note": "The clean boundary has 1.67 fΩ m² in r²SCAN. In r²SCAN and PBEsol and LAK this cell or the clean one lacks the second, refined self-consistent run, so their difference is less sure.", "r²SCAN": -0.05, "PBEsol": -0.04, "LAK": -0.06}, {"member": "C as an interstitial", "note": "The clean boundary has 1.67 fΩ m² in r²SCAN. In r²SCAN and PBEsol and LAK this cell or the clean one lacks the second, refined self-consistent run, so their difference is less sure.", "r²SCAN": 0.17, "PBEsol": 0.17, "LAK": 0.16}, {"member": "C in place of Si", "note": "The clean boundary has 1.67 fΩ m² in r²SCAN. In r²SCAN and PBEsol and LAK this cell or the clean one lacks the second, refined self-consistent run, so their difference is less sure.", "r²SCAN": -0.03, "PBEsol": -0.03, "LAK": -0.04}, {"member": "Cl in place of Si", "note": "The clean boundary has 1.67 fΩ m² in r²SCAN. In r²SCAN and PBEsol and LAK this cell or the clean one lacks the second, refined self-consistent run, so their difference is less sure.", "r²SCAN": 0.4, "PBEsol": 0.41, "LAK": 0.39}, {"member": "Cl in place of Ti", "note": "The clean boundary has 1.67 fΩ m² in r²SCAN. In r²SCAN and PBEsol and LAK this cell or the clean one lacks the second, refined self-consistent run, so their difference is less sure.", "r²SCAN": 0.57, "PBEsol": 0.54, "LAK": 0.59}, {"member": "Co in place of Si", "note": "The clean boundary has 1.67 fΩ m² in r²SCAN. From its start at the searched site the grains slid by 0.4 Å, and neighbours' distances changed by up to 0.2 Å. So the boundary has changed its form, and the added resistance includes that. In r²SCAN and PBEsol and LAK this cell or the clean one lacks the second, refined self-consistent run, so their difference is less sure.", "r²SCAN": 0.25, "PBEsol": 0.23, "LAK": 0.24}, {"member": "Co in place of Ti", "note": "The clean boundary has 1.67 fΩ m² in r²SCAN. In r²SCAN and PBEsol and LAK this cell or the clean one lacks the second, refined self-consistent run, so their difference is less sure.", "r²SCAN": 0.19, "PBEsol": 0.21, "LAK": 0.18}, {"member": "F as an interstitial", "note": "The clean boundary has 1.67 fΩ m² in r²SCAN. In r²SCAN and PBEsol and LAK this cell or the clean one lacks the second, refined self-consistent run, so their difference is less sure.", "r²SCAN": 0.13, "PBEsol": 0.13, "LAK": 0.14}, {"member": "H as an interstitial", "note": "The clean boundary has 1.67 fΩ m² in r²SCAN. In r²SCAN and PBEsol and LAK this cell or the clean one lacks the second, refined self-consistent run, so their difference is less sure.", "r²SCAN": 0.06, "PBEsol": 0.06, "LAK": 0.07}, {"member": "Mg in place of Si", "note": "The clean boundary has 1.67 fΩ m² in r²SCAN. In r²SCAN and PBEsol and LAK this cell or the clean one lacks the second, refined self-consistent run, so their difference is less sure.", "r²SCAN": 0.15, "PBEsol": 0.15, "LAK": 0.15}, {"member": "Mg in place of Ti", "note": "The clean boundary has 1.67 fΩ m² in r²SCAN. In r²SCAN and PBEsol and LAK this cell or the clean one lacks the second, refined self-consistent run, so their difference is less sure.", "r²SCAN": 0.39, "PBEsol": 0.39, "LAK": 0.37}, {"member": "Mn in place of Si", "note": "The clean boundary has 1.67 fΩ m² in r²SCAN. From its start at the searched site the grains slid by 0.4 Å, and neighbours' distances changed by up to 0.2 Å. So the boundary has changed its form, and the added resistance includes that. In r²SCAN and PBEsol and LAK this cell or the clean one lacks the second, refined self-consistent run, so their difference is less sure.", "r²SCAN": 0.32, "PBEsol": 0.31, "LAK": 0.31}, {"member": "Mn in place of Ti", "r²SCAN": 0.16, "PBEsol": 0.24, "LDA": 0.24}, {"member": "Mo in place of Si", "note": "The clean boundary has 1.67 fΩ m² in r²SCAN. In r²SCAN and PBEsol and LAK this cell or the clean one lacks the second, refined self-consistent run, so their difference is less sure.", "r²SCAN": 0.08, "PBEsol": 0.08, "LAK": 0.06}, {"member": "Mo in place of Ti", "note": "The clean boundary has 1.67 fΩ m² in r²SCAN. In r²SCAN the guest hardly binds to this boundary, if at all, so it wouldn't gather there. Its site lies 1.3 Å from the plane. In r²SCAN and PBEsol and LAK this cell or the clean one lacks the second, refined self-consistent run, so their difference is less sure.", "r²SCAN": 0.25, "PBEsol": 0.26, "LAK": 0.25}, {"member": "N as an interstitial", "note": "The clean boundary has 1.67 fΩ m² in r²SCAN. In r²SCAN and PBEsol and LAK this cell or the clean one lacks the second, refined self-consistent run, so their difference is less sure.", "r²SCAN": 0.2, "PBEsol": 0.2, "LAK": 0.2}, {"member": "Ni in place of Si", "note": "The clean boundary has 1.67 fΩ m² in r²SCAN. In r²SCAN and PBEsol and LAK this cell or the clean one lacks the second, refined self-consistent run, so their difference is less sure.", "r²SCAN": 0.15, "PBEsol": 0.14, "LAK": 0.14}, {"member": "Ni in place of Ti", "note": "The clean boundary has 1.67 fΩ m² in r²SCAN. In r²SCAN and PBEsol and LAK this cell or the clean one lacks the second, refined self-consistent run, so their difference is less sure.", "r²SCAN": 0.1, "PBEsol": 0.12, "LAK": 0.09}, {"member": "O as an interstitial", "note": "The clean boundary has 1.67 fΩ m² in r²SCAN. In r²SCAN and PBEsol and LAK this cell or the clean one lacks the second, refined self-consistent run, so their difference is less sure.", "r²SCAN": 0.25, "PBEsol": 0.25, "LAK": 0.25}, {"member": "P in place of Si", "note": "The clean boundary has 1.67 fΩ m² in r²SCAN. In r²SCAN and PBEsol and LAK this cell or the clean one lacks the second, refined self-consistent run, so their difference is less sure.", "r²SCAN": 0.12, "PBEsol": 0.13, "LAK": 0.12}, {"member": "P in place of Ti", "note": "The clean boundary has 1.67 fΩ m² in r²SCAN. In r²SCAN and PBEsol and LAK this cell or the clean one lacks the second, refined self-consistent run, so their difference is less sure.", "r²SCAN": 0.51, "PBEsol": 0.52, "LAK": 0.5}, {"member": "Ru in place of Si", "note": "The clean boundary has 1.67 fΩ m² in r²SCAN. From its start at the searched site the grains slid by 0.4 Å, and neighbours' distances changed by up to 0.2 Å. So the boundary has changed its form, and the added resistance includes that. In r²SCAN and PBEsol and LAK this cell or the clean one lacks the second, refined self-consistent run, so their difference is less sure.", "r²SCAN": 0.24, "PBEsol": 0.22, "LAK": 0.25}, {"member": "Ru in place of Ti", "note": "The clean boundary has 1.67 fΩ m² in r²SCAN. In r²SCAN and PBEsol and LAK this cell or the clean one lacks the second, refined self-consistent run, so their difference is less sure.", "r²SCAN": 0.26, "PBEsol": 0.28, "LAK": 0.26}, {"member": "S in place of Si", "note": "The clean boundary has 1.67 fΩ m² in r²SCAN. In r²SCAN and PBEsol and LAK this cell or the clean one lacks the second, refined self-consistent run, so their difference is less sure.", "r²SCAN": 0.38, "PBEsol": 0.4, "LAK": 0.38}, {"member": "S in place of Ti", "note": "The clean boundary has 1.67 fΩ m² in r²SCAN. In r²SCAN and PBEsol and LAK this cell or the clean one lacks the second, refined self-consistent run, so their difference is less sure.", "r²SCAN": 0.52, "PBEsol": 0.51, "LAK": 0.53}, {"member": "Si in place of Ti", "note": "The clean boundary has 1.67 fΩ m² in r²SCAN. In r²SCAN and PBEsol and LAK this cell or the clean one lacks the second, refined self-consistent run, so their difference is less sure.", "r²SCAN": 0.35, "PBEsol": 0.37, "LAK": 0.34}, {"member": "Sn in place of Si", "note": "The clean boundary has 1.67 fΩ m² in r²SCAN. In r²SCAN and PBEsol and LAK this cell or the clean one lacks the second, refined self-consistent run, so their difference is less sure.", "r²SCAN": 0.09, "PBEsol": 0.1, "LAK": 0.08}, {"member": "Sn in place of Ti", "note": "The clean boundary has 1.67 fΩ m² in r²SCAN. In r²SCAN and PBEsol and LAK this cell or the clean one lacks the second, refined self-consistent run, so their difference is less sure.", "r²SCAN": 0.43, "PBEsol": 0.42, "LAK": 0.41}, {"member": "Ta in place of Si", "note": "The clean boundary has 1.67 fΩ m² in r²SCAN. In r²SCAN and PBEsol and LAK this cell or the clean one lacks the second, refined self-consistent run, so their difference is less sure.", "r²SCAN": 0.06, "PBEsol": 0.06, "LAK": 0.05}, {"member": "Ta in place of Ti", "note": "The clean boundary has 1.67 fΩ m² in r²SCAN. In r²SCAN the guest hardly binds to this boundary, if at all, so it wouldn't gather there. Its site lies 3.5 Å from the plane, inside a grain. In r²SCAN and PBEsol and LAK this cell or the clean one lacks the second, refined self-consistent run, so their difference is less sure.", "r²SCAN": 0.09, "PBEsol": 0.09, "LAK": 0.08}, {"member": "Ti in place of Si", "note": "The clean boundary has 1.67 fΩ m² in r²SCAN. In r²SCAN and PBEsol and LAK this cell or the clean one lacks the second, refined self-consistent run, so their difference is less sure.", "r²SCAN": 0.09, "PBEsol": 0.09, "LAK": 0.08}, {"member": "W in place of Si", "note": "The clean boundary has 1.67 fΩ m² in r²SCAN. In r²SCAN and PBEsol and LAK this cell or the clean one lacks the second, refined self-consistent run, so their difference is less sure.", "r²SCAN": 0.04, "PBEsol": 0.05, "LAK": 0.03}, {"member": "W in place of Ti", "note": "The clean boundary has 1.67 fΩ m² in r²SCAN. In r²SCAN the guest hardly binds to this boundary, if at all, so it wouldn't gather there. Its site lies 1.3 Å from the plane. In r²SCAN and PBEsol and LAK this cell or the clean one lacks the second, refined self-consistent run, so their difference is less sure.", "r²SCAN": 0.25, "PBEsol": 0.26, "LAK": 0.24}, {"member": "Zn in place of Ti", "note": "The clean boundary has 1.67 fΩ m² in r²SCAN. In r²SCAN and PBEsol and LAK this cell or the clean one lacks the second, refined self-consistent run, so their difference is less sure.", "r²SCAN": 0.22, "PBEsol": 0.23, "LAK": 0.21}], "agreement": {"margin": 0.05, "PBEsol against r²SCAN": {"on_each_member's_sign": {"agree": 34, "disagree": 0, "too_close_to_tell": 4}, "on_each_pair's_order": {"agree": 542, "disagree": 0, "too_close_to_tell": 161}, "mean_difference": 0.005, "mean_absolute_difference_as_percent_of_the_mean_size": 5.0, "mean_absolute_difference_in_changes_between_members_as_percent_of_their_mean_size": 9.3}, "LAK against r²SCAN": {"on_each_member's_sign": {"agree": 32, "disagree": 0, "too_close_to_tell": 5}, "on_each_pair's_order": {"agree": 533, "disagree": 0, "too_close_to_tell": 133}, "mean_difference": -0.00595, "mean_absolute_difference_as_percent_of_the_mean_size": 4.2, "mean_absolute_difference_in_changes_between_members_as_percent_of_their_mean_size": 5.5}}}, {"quantity": "the added specific resistance at 2.79 guests per nm², in fΩ m²", "methods_and_checks": [{"for": ["Ag in place of Ti", "Al in place of Si", "Al in place of Ti", "B as an interstitial", "B in place of Si", "C as an interstitial", "Cl in place of Si", "Co in place of Si", "Co in place of Ti", "H as an interstitial", "Mg in place of Si", "Mg in place of Ti", "Mn in place of Si", "Mo in place of Si", "Mo in place of Ti", "N as an interstitial", "Ni in place of Si", "Ni in place of Ti", "O as an interstitial", "P in place of Si", "P in place of Ti", "Ru in place of Si", "Ru in place of Ti", "S in place of Si", "S in place of Ti", "Si in place of Ti", "Sn in place of Si", "Sn in place of Ti", "Ta in place of Si", "Ta in place of Ti", "Ti in place of Si", "W in place of Si", "W in place of Ti", "Zn in place of Ti"], "about": "Landauer transmission from plane-wave DFT, in r²SCAN, PBEsol and LAK (the meta-GGA of Lebeda, Aschebrock and Kümmel), across one flat, ordered boundary that r²SCAN relaxed from potentials' proposals. The resistance leaves out the perfect crystals' ballistic one. We found no usable measurement of what a known amount of an impurity adds to a boundary's resistance. On elemental metals' clean boundaries this method missed its lab check, as in earlier studies, since real polycrystals resisted up to several times as much. The guests are an ordered array, relaxed from the lowest site that a dilute search found."}, {"for": ["Mn in place of Ti"], "about": "The resistance leaves out the perfect crystals' ballistic one. We found no usable measurement of what a known amount of an impurity adds to a boundary's resistance. On elemental metals' clean boundaries this method missed its lab check, as in earlier studies, since real polycrystals resisted up to several times as much. The guests are an ordered array, relaxed from the lowest site that a dilute search found."}], "members": [{"member": "Ag in place of Ti", "note": "The clean boundary has 1.67 fΩ m² in r²SCAN. In r²SCAN and PBEsol and LAK this cell or the clean one lacks the second, refined self-consistent run, so their difference is less sure.", "r²SCAN": 0.29, "PBEsol": 0.32, "LAK": 0.28}, {"member": "Al in place of Si", "note": "The clean boundary has 1.67 fΩ m² in r²SCAN. In r²SCAN and PBEsol and LAK this cell or the clean one lacks the second, refined self-consistent run, so their difference is less sure.", "r²SCAN": 0.09, "PBEsol": 0.09, "LAK": 0.1}, {"member": "Al in place of Ti", "note": "The clean boundary has 1.67 fΩ m² in r²SCAN. In r²SCAN and PBEsol and LAK this cell or the clean one lacks the second, refined self-consistent run, so their difference is less sure.", "r²SCAN": 0.39, "PBEsol": 0.4, "LAK": 0.38}, {"member": "B as an interstitial", "note": "The clean boundary has 1.67 fΩ m² in r²SCAN. In r²SCAN and PBEsol and LAK this cell or the clean one lacks the second, refined self-consistent run, so their difference is less sure.", "r²SCAN": 0.01, "PBEsol": 0.02, "LAK": 0.01}, {"member": "B in place of Si", "note": "The clean boundary has 1.67 fΩ m² in r²SCAN. In r²SCAN and PBEsol and LAK this cell or the clean one lacks the second, refined self-consistent run, so their difference is less sure.", "r²SCAN": 0.09, "PBEsol": 0.09, "LAK": 0.08}, {"member": "C as an interstitial", "note": "The clean boundary has 1.67 fΩ m² in r²SCAN. In r²SCAN and PBEsol and LAK this cell or the clean one lacks the second, refined self-consistent run, so their difference is less sure.", "r²SCAN": 0.28, "PBEsol": 0.26, "LAK": 0.27}, {"member": "Cl in place of Si", "note": "The clean boundary has 1.67 fΩ m² in r²SCAN. In r²SCAN and PBEsol and LAK this cell or the clean one lacks the second, refined self-consistent run, so their difference is less sure.", "r²SCAN": 0.76, "PBEsol": 0.72, "LAK": 0.76}, {"member": "Co in place of Si", "note": "The clean boundary has 1.67 fΩ m² in r²SCAN. From its start at the searched site the grains slid by 0.8 Å, and neighbours' distances changed by up to 0.8 Å. So the boundary has changed its form, and the added resistance includes that. In r²SCAN and PBEsol and LAK this cell or the clean one lacks the second, refined self-consistent run, so their difference is less sure.", "r²SCAN": -0.01, "PBEsol": -0.01, "LAK": 0.01}, {"member": "Co in place of Ti", "note": "The clean boundary has 1.67 fΩ m² in r²SCAN. From its start at the searched site the grains slid by 0.4 Å, and neighbours' distances changed by up to 0.3 Å. So the boundary has changed its form, and the added resistance includes that. In r²SCAN and PBEsol and LAK this cell or the clean one lacks the second, refined self-consistent run, so their difference is less sure.", "r²SCAN": 0.24, "PBEsol": 0.24, "LAK": 0.23}, {"member": "H as an interstitial", "note": "The clean boundary has 1.67 fΩ m² in r²SCAN. In r²SCAN and PBEsol and LAK this cell or the clean one lacks the second, refined self-consistent run, so their difference is less sure.", "r²SCAN": 0.21, "PBEsol": 0.21, "LAK": 0.21}, {"member": "Mg in place of Si", "note": "The clean boundary has 1.67 fΩ m² in r²SCAN. In r²SCAN and PBEsol and LAK this cell or the clean one lacks the second, refined self-consistent run, so their difference is less sure.", "r²SCAN": 0.24, "PBEsol": 0.23, "LAK": 0.23}, {"member": "Mg in place of Ti", "note": "The clean boundary has 1.67 fΩ m² in r²SCAN. From its start at the searched site the grains slid by 0.1 Å, and neighbours' distances changed by up to 0.8 Å. So the boundary has changed its form, and the added resistance includes that. In r²SCAN and PBEsol and LAK this cell or the clean one lacks the second, refined self-consistent run, so their difference is less sure.", "r²SCAN": 0.57, "PBEsol": 0.57, "LAK": 0.55}, {"member": "Mn in place of Si", "note": "The clean boundary has 1.67 fΩ m² in r²SCAN. From its start at the searched site the grains slid by 0.8 Å, and neighbours' distances changed by up to 0.8 Å. So the boundary has changed its form, and the added resistance includes that. In r²SCAN and PBEsol and LAK this cell or the clean one lacks the second, refined self-consistent run, so their difference is less sure.", "r²SCAN": 0.28, "PBEsol": 0.28, "LAK": 0.3}, {"member": "Mn in place of Ti", "r²SCAN": 0.25, "PBEsol": 0.46, "LDA": 0.46}, {"member": "Mo in place of Si", "note": "The clean boundary has 1.67 fΩ m² in r²SCAN. In r²SCAN and PBEsol and LAK this cell or the clean one lacks the second, refined self-consistent run, so their difference is less sure.", "r²SCAN": 0.13, "PBEsol": 0.15, "LAK": 0.1}, {"member": "Mo in place of Ti", "note": "The clean boundary has 1.67 fΩ m² in r²SCAN. In r²SCAN the guest hardly binds to this boundary, if at all, so it wouldn't gather there. Its site lies 1.3 Å from the plane. In r²SCAN and PBEsol and LAK this cell or the clean one lacks the second, refined self-consistent run, so their difference is less sure.", "r²SCAN": 0.38, "PBEsol": 0.41, "LAK": 0.37}, {"member": "N as an interstitial", "note": "The clean boundary has 1.67 fΩ m² in r²SCAN. In r²SCAN and PBEsol and LAK this cell or the clean one lacks the second, refined self-consistent run, so their difference is less sure.", "r²SCAN": 0.3, "PBEsol": 0.27, "LAK": 0.3}, {"member": "Ni in place of Si", "note": "The clean boundary has 1.67 fΩ m² in r²SCAN. From its start at the searched site the grains slid by 0.8 Å, and neighbours' distances changed by up to 0.8 Å. So the boundary has changed its form, and the added resistance includes that. In r²SCAN and PBEsol and LAK this cell or the clean one lacks the second, refined self-consistent run, so their difference is less sure.", "r²SCAN": -0.06, "PBEsol": -0.08, "LAK": -0.05}, {"member": "Ni in place of Ti", "note": "The clean boundary has 1.67 fΩ m² in r²SCAN. From its start at the searched site the grains slid by 0.4 Å, and neighbours' distances changed by up to 0.3 Å. So the boundary has changed its form, and the added resistance includes that. In r²SCAN and PBEsol and LAK this cell or the clean one lacks the second, refined self-consistent run, so their difference is less sure.", "r²SCAN": 0.05, "PBEsol": 0.06, "LAK": 0.06}, {"member": "O as an interstitial", "note": "The clean boundary has 1.67 fΩ m² in r²SCAN. In r²SCAN and PBEsol and LAK this cell or the clean one lacks the second, refined self-consistent run, so their difference is less sure.", "r²SCAN": 0.55, "PBEsol": 0.5, "LAK": 0.55}, {"member": "P in place of Si", "note": "The clean boundary has 1.67 fΩ m² in r²SCAN. In r²SCAN and PBEsol and LAK this cell or the clean one lacks the second, refined self-consistent run, so their difference is less sure.", "r²SCAN": 0.28, "PBEsol": 0.31, "LAK": 0.28}, {"member": "P in place of Ti", "note": "The clean boundary has 1.67 fΩ m² in r²SCAN. In r²SCAN and PBEsol and LAK this cell or the clean one lacks the second, refined self-consistent run, so their difference is less sure.", "r²SCAN": 0.73, "PBEsol": 0.73, "LAK": 0.72}, {"member": "Ru in place of Si", "note": "The clean boundary has 1.67 fΩ m² in r²SCAN. From its start at the searched site the grains slid by 0.9 Å, and neighbours' distances changed by up to 0.8 Å. So the boundary has changed its form, and the added resistance includes that. In r²SCAN and PBEsol and LAK this cell or the clean one lacks the second, refined self-consistent run, so their difference is less sure.", "r²SCAN": 0.03, "PBEsol": 0.03, "LAK": 0.05}, {"member": "Ru in place of Ti", "note": "The clean boundary has 1.67 fΩ m² in r²SCAN. From its start at the searched site the grains slid by 0.4 Å, and neighbours' distances changed by up to 0.5 Å. So the boundary has changed its form, and the added resistance includes that. In r²SCAN and PBEsol and LAK this cell or the clean one lacks the second, refined self-consistent run, so their difference is less sure.", "r²SCAN": 0.76, "PBEsol": 0.74, "LAK": 0.74}, {"member": "S in place of Si", "note": "The clean boundary has 1.67 fΩ m² in r²SCAN. From its start at the searched site the grains slid by 0.4 Å, and neighbours' distances changed by up to 0.2 Å. So the boundary has changed its form, and the added resistance includes that. In r²SCAN and PBEsol and LAK this cell or the clean one lacks the second, refined self-consistent run, so their difference is less sure.", "r²SCAN": 0.47, "PBEsol": 0.5, "LAK": 0.47}, {"member": "S in place of Ti", "note": "The clean boundary has 1.67 fΩ m² in r²SCAN. In r²SCAN and PBEsol and LAK this cell or the clean one lacks the second, refined self-consistent run, so their difference is less sure.", "r²SCAN": 1.17, "PBEsol": 1.12, "LAK": 1.17}, {"member": "Si in place of Ti", "note": "The clean boundary has 1.67 fΩ m² in r²SCAN. In r²SCAN and PBEsol and LAK this cell or the clean one lacks the second, refined self-consistent run, so their difference is less sure.", "r²SCAN": 0.61, "PBEsol": 0.63, "LAK": 0.61}, {"member": "Sn in place of Si", "note": "The clean boundary has 1.67 fΩ m² in r²SCAN. In r²SCAN and PBEsol and LAK this cell or the clean one lacks the second, refined self-consistent run, so their difference is less sure.", "r²SCAN": 0.24, "PBEsol": 0.25, "LAK": 0.22}, {"member": "Sn in place of Ti", "note": "The clean boundary has 1.67 fΩ m² in r²SCAN. In r²SCAN and PBEsol and LAK this cell or the clean one lacks the second, refined self-consistent run, so their difference is less sure.", "r²SCAN": 0.87, "PBEsol": 0.91, "LAK": 0.88}, {"member": "Ta in place of Si", "note": "The clean boundary has 1.67 fΩ m² in r²SCAN. In r²SCAN and PBEsol and LAK this cell or the clean one lacks the second, refined self-consistent run, so their difference is less sure.", "r²SCAN": 0.12, "PBEsol": 0.14, "LAK": 0.11}, {"member": "Ta in place of Ti", "note": "The clean boundary has 1.67 fΩ m² in r²SCAN. In r²SCAN the guest hardly binds to this boundary, if at all, so it wouldn't gather there. Its site lies 3.5 Å from the plane, inside a grain. In r²SCAN and PBEsol and LAK this cell or the clean one lacks the second, refined self-consistent run, so their difference is less sure.", "r²SCAN": 0.24, "PBEsol": 0.25, "LAK": 0.23}, {"member": "Ti in place of Si", "note": "The clean boundary has 1.67 fΩ m² in r²SCAN. In r²SCAN and PBEsol and LAK this cell or the clean one lacks the second, refined self-consistent run, so their difference is less sure.", "r²SCAN": 0.19, "PBEsol": 0.21, "LAK": 0.17}, {"member": "W in place of Si", "note": "The clean boundary has 1.67 fΩ m² in r²SCAN. In r²SCAN and PBEsol and LAK this cell or the clean one lacks the second, refined self-consistent run, so their difference is less sure.", "r²SCAN": 0.07, "PBEsol": 0.08, "LAK": 0.04}, {"member": "W in place of Ti", "note": "The clean boundary has 1.67 fΩ m² in r²SCAN. In r²SCAN the guest hardly binds to this boundary, if at all, so it wouldn't gather there. Its site lies 1.3 Å from the plane. In r²SCAN and PBEsol and LAK this cell or the clean one lacks the second, refined self-consistent run, so their difference is less sure.", "r²SCAN": 0.38, "PBEsol": 0.4, "LAK": 0.37}, {"member": "Zn in place of Ti", "note": "The clean boundary has 1.67 fΩ m² in r²SCAN. In r²SCAN and PBEsol and LAK this cell or the clean one lacks the second, refined self-consistent run, so their difference is less sure.", "r²SCAN": 0.21, "PBEsol": 0.24, "LAK": 0.21}], "agreement": {"margin": 0.05, "PBEsol against r²SCAN": {"on_each_member's_sign": {"agree": 31, "disagree": 0, "too_close_to_tell": 4}, "on_each_pair's_order": {"agree": 495, "disagree": 2, "too_close_to_tell": 98}, "mean_difference": 0.00914, "mean_absolute_difference_as_percent_of_the_mean_size": 6.9, "mean_absolute_difference_in_changes_between_members_as_percent_of_their_mean_size": 11.8}, "LAK against r²SCAN": {"on_each_member's_sign": {"agree": 28, "disagree": 0, "too_close_to_tell": 6}, "on_each_pair's_order": {"agree": 479, "disagree": 0, "too_close_to_tell": 82}, "mean_difference": -0.00441, "mean_absolute_difference_as_percent_of_the_mean_size": 3.1, "mean_absolute_difference_in_changes_between_members_as_percent_of_their_mean_size": 4.6}}}]}